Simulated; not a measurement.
{"formula": "SbPS4", "space_group": "P-1", "property": "point defect", "of": {"defect": "interstitial H"}, "method": {"name": "HSE06 supercell at one k-point, with the atoms held where r²SCAN+rVV10 left them after a search in PBEsol, and corrected for its size", "program": "VASP 6.6.1, with our DFT code for the band gap and the permittivities, and pydefect 0.10.1 for the correction", "known_error": "This sort of defect wasn't checked systematically, but donors' levels deeper than 0.1 eV were 0.3 eV from measured ones on average, and anion vacancies' 0.5 eV."}, "notes": ["Charges from +1 to −1 were calculated, in a supercell of 144 atoms whose images lie 12.6 Å apart. There, at one mean-value k-point, away from Γ, VASP relaxed eleven defect structures with PBEsol, and then, with r²SCAN+rVV10, the best at each charge that the defect held. A relaxation stops, often at its first step in the second functional, once it is predicted to gain under 4 meV more in the first or 8 meV in the second, and that gain is counted. One that runs out of steps may have up to 50 meV left. The size correction (after Kumagai and Oba) uses a static permittivity of 7 to 22 by axis.", "Only its likeliest places were calculated, so a lower one may have been missed. Only the nearest neighbours are listed, so longer bonds may be left out.", "The remaining notes are on the crystal's structure and ground state.", "The gap in r²SCAN+rVV10 is typically 20 to 30% too narrow, by our tests."], "caution": "Some of these results are doubtful; see the notes after them.", "values": {"host_band_gap_eV": 2.75, "stable_charges": [1, -1], "transition_levels": [{"charges": "+1/-1", "above_valence_band_eV": 1.67, "below_conduction_band_eV": 1.08}]}, "structure": {"cell": {"a": 6.322, "b": 13.014, "c": 22.477, "alpha": 89.91, "beta": 90.07, "gamma": 93.39}, "sites": [["Sb", "2i", 0.085, 0.4965, 0.3203], ["Sb", "2i", 0.1194, 0.773, 0.0878], ["Sb", "2i", 0.1436, 0.9837, 0.342], ["Sb", "2i", 0.3522, 0.9945, 0.8212], ["Sb", "2i", 0.385, 0.2706, 0.5869], ["Sb", "2i", 0.4142, 0.4834, 0.8418], ["P", "2i", 0.066, 0.4323, 0.1751], ["P", "2i", 0.114, 0.7965, 0.4467], ["P", "2i", 0.1411, 0.023, 0.1287], ["P", "2i", 0.3572, 0.9337, 0.6752], ["P", "2i", 0.3999, 0.2946, 0.9451], ["P", "2i", 0.4267, 0.5197, 0.6295], ["S", "2i", 0.0066, 0.5787, 0.1997], ["S", "2i", 0.0317, 0.76, 0.3612], ["S", "2i", 0.0502, 0.9126, 0.1895], ["S", "2i", 0.1194, 0.9032, 0.8997], ["S", "2i", 0.1548, 0.1983, 0.5022], ["S", "2i", 0.1578, 0.9253, 0.6037], ["S", "2i", 0.189, 0.1911, 0.9845], ["S", "2i", 0.2133, 0.6468, 0.8476], ["S", "2i", 0.2424, 0.6308, 0.6615], ["S", "2i", 0.1953, 0.8671, 0.7469], ["S", "2i", 0.2645, 0.4458, 0.5601], ["S", "2i", 0.2671, 0.4364, 0.943], ["S", "2i", 0.211, 0.3665, 0.2474], ["S", "2i", 0.282, 0.938, 0.4431], ["S", "2i", 0.2838, 0.9471, 0.0599], ["S", "2i", 0.2626, 0.424, 0.1036], ["S", "2i", 0.301, 0.6949, 0.4873], ["S", "2i", 0.2962, 0.4068, 0.3998], ["S", "2i", 0.3539, 0.1345, 0.1595], ["S", "2i", 0.3331, 0.7017, 0.0025], ["S", "2i", 0.3852, 0.1469, 0.348], ["S", "2i", 0.4526, 0.0795, 0.7004], ["S", "2i", 0.4726, 0.2599, 0.8594], ["S", "2i", 0.4906, 0.409, 0.6901]], "relaxed_in": "r²SCAN+rVV10", "starting_structure": "a measured one from the Crystallography Open Database"}, "ground_state": {"method": "r²SCAN+rVV10", "program": "our DFT code", "energy_above_hull_meV_per_atom": 0, "magnetic_order": "none"}, "notes_on_the_results": {"notes": ["VASP then ran HSE06 on four of the defect's structures and on the perfect cell, with the atoms held. Those are the states that were stable in r²SCAN or might become so, and the hybrid hasn't tested any other charge. The valence-band top is the perfect cell's highest level, moved by r²SCAN's step from its k-point to the true top, and the gap of 2.7 eV is HSE06's by our DFT code. These values leave out spin–orbit coupling, which narrows the ground state's gap by 0.04 eV.", "As the Fermi level rises through the gap, the defect's charge goes from +1 to −1. (+1/−1) lies 1.67 eV above the valence-band top and 1.08 eV below the conduction-band bottom. It takes more than one electron at once (negative U), and there the charge 0 lies 0.55 eV higher.", "Counting from the valence-band top, the study from r²SCAN+rVV10's energies, in the same gap, has (+1/−1) at 1.59 eV.", "At a charge of +1, it has 1 S at 1.38 Å. At a charge of −1, it has 1 S at 1.37 Å, and 2 S atoms have moved 0.8 to 0.9 Å off their sites.", "HSE06 often makes so wide a gap too narrow, by a few tenths of an eV or, in the widest, by over 2 eV, so levels may lie further from one edge or both than is given, and one just inside the true gap may be missed."]}, "run_times": {"this_property": ["Our DFT code, r²SCAN single point, 2 runs (72 atoms): 3 s (6 k-points) and 3 s (24 k-points) on one H100 GPU.", "Our DFT code, r²SCAN single point with band energies, 3 runs (72 atoms, 6 k-points): from 24 s (bands at 14 k-points) to 55 s (bands at 32 k-points) on 16 vCPUs (AMD EPYC), summing to 2.2 min.", "Our DFT code, r²SCAN single point with band energies (72 atoms, 12 k-points, bands at 4 k-points): 4 s on one H100 GPU.", "Our DFT code, HSE06 single point (72 atoms, 4 k-points): 5.5 min on 32 vCPUs (AMD EPYC).", "Our DFT code, r²SCAN DFPT Γ-point phonons, permittivity and Born charges with their ground state (72 atoms, 8 k-points, further k-points of its own for the field's response): 53 min on 16 vCPUs (Intel Xeon).", "pydefect, finite-size charge corrections, 20 runs: 2 to 6 s each on 4 vCPUs, summing to 70 s.", "Its runs, timed or not, include those on the perfect crystal, and the semilocal search for the defect's structures."]}}